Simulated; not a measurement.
{"formula": "BaFe2(P2O7)F2", "space_group": "Pmmn", "property": "lattice thermal conductivity", "of": {"temperature_K": 300}, "method": {"name": "the phonons' Boltzmann equation with three-phonon, four-phonon and isotope scattering but none by spins, and wave-like tunnelling between branches, on forces from r²SCAN+U", "program": "The DFT code, phono3py 4.13 and FourPhonon 1.3, with our own scripts for the force constants", "known_error": "In our test of r²SCAN near 300 K on 7 crystals with such strongly damped phonons, it was typically a factor of 1.4 from the measured value, and mostly too low. None of those was a metal or a magnet, or held hydrogen."}, "notes": ["The conductivity is a mean over directions, for the perfect lattice as it is at 0 K, whether or not that survives to this temperature.", "The force constants were fitted to the forces in 26 randomly displaced supercells, with Born charges found by perturbation theory with PBEsol+U, on the crystal as relaxed in that, with a U of 3.5 eV on Fe.", "The forces are those of the antiferromagnetic state that was calculated, at 0 K. Heat that the spins carry is left out, and so is their scattering of phonons. That scattering would lower the lattice's part, above all where the spins are disordered. In our test at 300 K, MnF₂, MnO and MnTe, and NiO and Fe₂O₃ with a U, came out at 0.7 to 1.4 times their measured conductivities, but Cr₂O₃ at 3.4 times.", "The strongest bonds set the cubic forces' share, which says little of a loosely held atom.", "The carriers' medians are weighted by the heat that each mode carries, and that of the free path needn't be the product of the other two. These medians follow whichever modes still carry the heat, so more scattering can raise them.", "Branches are counted from the lowest at each wavevector.", "The phonons' mesh has 189 wavevectors, and a listed mode's share of the heat is that of all its equivalent wavevectors together. The modes nearest Γ also stand for the longer waves that the mesh misses, so their shares, and those of the lowest frequencies, depend on the mesh.", "Tunnelling between branches is in the conductivity, and is left out of the shares of the heat and of the medians.", "The grains' walls are taken to scatter every phonon. The values by axis within one grain have the bulk crystal's tunnelling.", "An element's sites are numbered in the order in which the structure lists them.", "The heat capacity and the diffusivity too are the vibrations' alone.", "Wavevectors q are in the reciprocal axes of the conventional cell.", "The remaining notes are on the crystal's structure and ground state.", "In our tests on oxides, the gap in r²SCAN with a U missed measured ones by 0.5 eV on average, and was about as often too wide as too narrow.", "r²SCAN+U can choose the wrong magnetic order, or give one to a crystal that really has none."], "caution": "Some of these results are doubtful; see the notes after them.", "values": {"conductivity_W_per_m_K": 2.0, "conductivity_by_axis_W_per_m_K": {"a": 1.8, "b": 2.0, "c": 2.0}, "isotopically_pure_conductivity_W_per_m_K": 2.0, "conductivity_in_100_nm_grains_W_per_m_K": 1.6, "conductivity_by_axis_within_one_100_nm_grain_W_per_m_K": {"a": 1.6, "b": 1.7, "c": 1.6}, "frequency_below_which_heat_is_carried_in_100_nm_grains_cm-1": {"50%": 63, "90%": 313}, "percent_of_heat_by_the_lowest_three_branches_in_100_nm_grains": 51, "lattice_thermal_diffusivity_mm2_per_s": 0.88, "isochoric_heat_capacity_MJ_per_m3_K": 2.22, "heat_carriers": {"median_free_path_nm": 13, "median_speed_km_per_s": 2.4, "median_lifetime_ps": 4.2, "percent_of_heat_capacity_that_carries_half_the_heat": 0.75}, "frequency_below_which_heat_is_carried_cm-1": {"50%": 50, "90%": 234}, "percent_of_heat_by_frequency_cm-1": {"0 to 50": 50, "50 to 100": 23, "100 to 150": 10, "150 to 200": 4, "200 to 250": 3, "250 to 300": 1, "300 to 350": 2, "350 to 400": 0, "400 to 450": 1, "over 450": 5}, "percent_of_heat_by_branch": {"1": 27, "2": 20, "3": 13, "4": 4, "5": 3, "6": 2, "7 to 84": 31}, "modes_that_carry_the_most_heat": [{"branch": 3, "at": "q = (0, 0, 1/9)", "equivalent_wavevectors": 2, "frequency_cm-1": 40, "speed_km_per_s": 4.7, "lifetime_ps": 16, "percent_of_heat": 4.9}, {"branch": 1, "at": "q = (0, 0, 1/9)", "equivalent_wavevectors": 2, "frequency_cm-1": 24, "speed_km_per_s": 2.9, "lifetime_ps": 35, "percent_of_heat": 4.2}, {"branch": 1, "at": "q = (0, 1/3, 1/9)", "equivalent_wavevectors": 4, "frequency_cm-1": 31, "speed_km_per_s": 2.4, "lifetime_ps": 26, "percent_of_heat": 4.0}, {"branch": 1, "at": "q = (1/7, 1/3, 1/9)", "equivalent_wavevectors": 8, "frequency_cm-1": 36, "speed_km_per_s": 2.2, "lifetime_ps": 15, "percent_of_heat": 3.4}, {"branch": 1, "at": "q = (1/7, 0, 0)", "equivalent_wavevectors": 2, "frequency_cm-1": 20, "speed_km_per_s": 2.8, "lifetime_ps": 38, "percent_of_heat": 3.3}, {"branch": 2, "at": "q = (1/7, 0, 0)", "equivalent_wavevectors": 2, "frequency_cm-1": 24, "speed_km_per_s": 3.3, "lifetime_ps": 26, "percent_of_heat": 3.2}, {"branch": 2, "at": "q = (0, 1/3, 0)", "equivalent_wavevectors": 2, "frequency_cm-1": 32, "speed_km_per_s": 3.3, "lifetime_ps": 16, "percent_of_heat": 3.1}, {"branch": 2, "at": "q = (0, 1/3, 1/9)", "equivalent_wavevectors": 4, "frequency_cm-1": 39, "speed_km_per_s": 3.0, "lifetime_ps": 9.6, "percent_of_heat": 2.2}], "heat_capacity_weighted_anharmonic_linewidth_percent_of_frequency": 5.0, "cubic_forces_at_classical_thermal_displacements_percent_of_harmonic": 14, "four_phonon_percent_of_heat_carrying_phonons_scattering": 14, "tunnelling_percent_of_conductivity": 23}, "structure": {"origin_choice": 2, "cell": {"a": 6.888, "b": 11.848, "c": 4.595}, "sites": [["Ba", "2a", 0.25, 0.25, 0.3913], ["Fe", "4c", 0, 0, 0], ["P", "4e", 0.25, 0.6257, 0.5134], ["O", "2b", 0.25, 0.75, 0.3702], ["O", "4e", 0.25, 0.5476, 0.2521], ["O", "8g", 0.0657, 0.6167, 0.6925], ["F", "4e", 0.25, 0.1135, 0.8688]], "relaxed_in": "r²SCAN+U (U = 2.5 eV on Fe)", "starting_structure": "a measured one from the Crystallography Open Database"}, "ground_state": {"method": "r²SCAN+U", "program": "dft", "energy_above_hull_meV_per_atom": 0, "magnetic_order": "antiferromagnetic"}, "notes_on_the_results": {"notes": ["The conductivity would be 14% higher without four-phonon scattering, and unchanged in the relaxation-time approximation.", "Our own correction for the longest sound waves, which phono3py's mesh samples poorly, gives 14% of the conductivity.", "Tunnelling isn't calculated again for the mean values without four-phonon scattering, with one isotope of each element and in grains, but is held at 0.44 W/(m K).", "By the fitted force constants, the lowest optical mode at Γ is 57 cm⁻¹, moving the atoms mostly along c, with 99% of its kinetic energy on Ba; and the lowest mode of the waves that double the cell, at q = (0, 1/2, 0), is 41 cm⁻¹, moving the atoms mostly along c, with 41% of its kinetic energy on Ba, 22% on O (12% on O3), 20% on Fe and 10% on P.", "At 300 K its phonons are strongly damped. Heat then also shifts their frequencies, which is left out, and can change the value by a third or more.", "A separate calculation of its harmonic spectrum, by frozen waves, found no imaginary mode at its own wavevectors."]}, "run_times": {"this_property": ["Drawing of randomly displaced supercells: 4 s on 4 vCPUs (AMD EPYC).", "r²SCAN+U single point, 30 runs (spin-polarised): from 90 s (168 atoms, 2 k-points) to 7.4 min (280 atoms, 2 k-points) on 16 vCPUs, summing to 1.9 h.", "PBEsol+U single point, 3 runs (56 atoms, spin-polarised): from 15 s (18 k-points) to 38 s (48 k-points) on 16 vCPUs, summing to 70 s.", "PBEsol+U search for the lowest filling of the orbitals (56 atoms, 4 k-points, spin-polarised, light settings): 2.0 min on 4 vCPUs (AMD EPYC).", "PBEsol+U relaxation (56 atoms, 18 k-points, spin-polarised, 7 steps): 80 s on 16 vCPUs (Intel Xeon).", "PBEsol+U single point with band energies, 2 runs (56 atoms, 48 k-points, spin-polarised): 45 s (bands at 21 k-points) and 93 s (bands at 45 k-points) on 16 vCPUs.", "PBEsol+U DFPT permittivity and Born charges with their ground state (56 atoms, 18 k-points, spin-polarised): 17 min on 16 vCPUs (AMD EPYC).", "phono3py and FourPhonon, phonon Boltzmann transport with three-phonon scattering and randomly sampled four-phonon processes, after a fit of force constants to given forces (28 atoms, 189 three-phonon q-points): 6.4 min on 16 vCPUs (AMD EPYC).", "Together these used 38 vCPU-hours."]}}